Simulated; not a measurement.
{"formula": "Pa2N2Po", "space_group": "I4/mmm", "property": "magnetic ground state among collinear orders", "method": {"name": "r²SCAN", "program": "dft", "known_error": "On compounds of Ce, Yb and the actinides in our tests, it told rightly whether a magnet has a net moment or is an antiferromagnet in 29 of 41, and gave moments to 30 of 43 that have no magnetic order."}, "notes": ["The moments are spins alone, and a site's is that within a sphere whose radius is about 0.4 of its atom's shortest bond.", "The values with spin–orbit coupling rest on a further run, with no atom moved and the spins started along c. All the others leave it out.", "The polarisation is averaged over about 0.1 eV.", "Nearly all the compounds of Po from which the hull is built are copies of like elements' compounds, so a missing competing phase is likelier than usual.", "Few compounds of Pa have been made, so a missing competing phase is likelier than usual.", "A partly filled 5f shell has several states in r²SCAN, and a calculation can end in one that is up to 0.1 eV per atom above the lowest, with another gap and another ranking of the magnetic orders. In our tests, r²SCAN's volumes for metals with moments on uranium, plutonium or americium ran from 6% too small to 15% too large.", "r²SCAN can give a metal moments that are too large, or that the real one lacks, and can choose the wrong order."], "caution": "Some of these results are doubtful; see the notes after them.", "structure": {"cell": {"a": 3.984, "c": 12.865}, "sites": [["Pa", "4e", 0, 0, 0.34], ["N", "4d", 0, 0.5, 0.25], ["Po", "2a", 0, 0, 0]], "relaxed_in": "r²SCAN", "starting_structure": "a calculated one, made by putting other elements into a structure from the Materials Project or the Crystallography Open Database, with its cell estimated from like compounds, by learned potentials and a fit to DFT's volumes"}, "values": {"magnetic_order": "ferromagnetic", "kind_of_order_is_decided_in_this_method": false, "net_moment_μB_per_formula_unit": 2.0, "magnetisation_T": 0.23, "site_moments_μB": {"Pa": 0.63, "N": -0.04, "Po": -0.04}, "spin_polarisation_at_fermi_level_percent": 100, "whole_band_gap_of_the_insulating_spin_eV": 1.67, "with_spin_orbit": {"sizes_of_spin_moments_μB": {"Pa": 0.54}, "net_spin_moment_μB_per_formula_unit": 1.85}, "without_it_on_the_same_k_points": {"sizes_of_spin_moments_μB": {"Pa": 0.63}, "net_spin_moment_μB_per_formula_unit": 2.0}, "list_of_orders": [{"order": "parallel spins", "energy_meV_per_magnetic_atom": 0}, {"order": "spins opposed in all of the Pa–Pa pairs at 3.65 Å, none at 3.98 Å and none at 4.12 Å", "energy_meV_per_magnetic_atom": 5.7}, {"order": "spins opposed in 1/4 of the Pa–Pa pairs at 3.65 Å, half at 3.98 Å and none at 4.12 Å", "energy_meV_per_magnetic_atom": 33}, {"order": "spins opposed in half of the Pa–Pa pairs at 3.65 Å, half at 3.98 Å and none at 4.12 Å", "energy_meV_per_magnetic_atom": 46}]}, "ground_state": {"method": "r²SCAN", "program": "dft", "energy_above_hull_meV_per_atom": 0}, "notes_on_the_results": {"notes": ["By their coarse meshes of k-points, the list's energies can be several meV off.", "The moments on protactinium are the spins alone, without the orbital moment, which opposes the spin and is usually as large or larger. The real moments on protactinium, and their order, may be quite different, and in many such metals they vanish.", "The magnetic order is undecided, since the lowest states are too close to rank with confidence. One of them has opposed spins and no net moment, and the values are for another.", "This is the lowest state found from 14 collinear starts. The list's distances and energies, per Pa, are from rougher runs with fewer k-points, on the structure relaxed from parallel spins. With the two compared states relaxed and with the full k-points, the best other state lies 3.5 meV per Pa higher. The list leaves out further states, from +64 up.", "It is a half-metal, with its gap in the minority spin. DFT can miss strong correlation in the 5f bands of protactinium, so the real states at the Fermi level may be quite different.", "Spin–orbit coupling takes the ground state's density of states at the Fermi level from 0.83 to 1.10 per eV per atom. So large a change may come from a sharp peak, and is then unreliable."]}}